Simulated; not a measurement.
{"formula": "YSc5Pd6", "space_group": "Cmmm", "property": "orbital make-up of the electronic states", "method": {"name": "r²SCAN, with Löwdin's projections of the states", "program": "our DFT code", "known_error": "In our tests on 61 crystals, our DFT code and VASP agreed within 0.05 eV on a centre and 1 point on a share nine times in ten, but another choice of orbitals often changes a share by 10 to 60% of itself, and typically moves a centre by 0.1 eV, or by 0.3 for an early metal's d and 0.7 for a metal's p."}, "notes": ["Our DFT code projects the states on free atoms' orbitals, made orthogonal by Löwdin's method, and our own script averages over energy, so counts and shares are approximate.", "A shell's centre is the mean energy of the middle 80% of its filled states, over all its element's atoms, and its marks are the means around their 10% and 90% points. Its count includes its share of the bonds, so a formally empty shell has one too.", "Energies are from the Fermi level, and states are counted down to −12 eV, or −17 for Y 4d and Sc 3d. A shell may have gaps between its marks, so its centre is a mean and needn't be a level. Weight in a distant band can pull a mark far out, and the centre too.", "Densities of states are of both spins, and are converged to about 5%, except beside narrow peaks and in dips. Those at the Fermi level are averaged over about 0.1 eV, so beside a steep edge they take in its tail.", "The rest of the states lies in shells that aren't named, such as most elements' outer s, or in no orbital, as between the atoms. Most metals' empty p shells aren't projected on, so their neighbours' counts and shares take in part of that weight.", "The d shells of Y and Sc are wide enough to take in part of the neighbours' states, so their weight in the filled states and at the Fermi level can be too high."], "values": {"filled_shells": {"Y 4d": {"electrons_per_atom": 2.1, "centre_eV": -2.67, "lower_mark_eV": -4.6, "upper_mark_eV": -0.4}, "Sc 3d": {"electrons_per_atom": 1.7, "centre_eV": -2.4, "lower_mark_eV": -4.5, "upper_mark_eV": -0.3}, "Pd 4d": {"electrons_per_atom": 9.3, "centre_eV": -3.65, "lower_mark_eV": -4.5, "upper_mark_eV": -2.5}}, "states_at_the_fermi_level_per_eV_per_atom": 0.61, "mean_states_per_eV_per_atom_in_ranges_from_the_fermi_level": {"−1.5 to 0 eV": 0.48, "−0.3 to 0 eV": 0.57, "0 to 0.3 eV": 0.67, "0 to 1.5 eV": 1.1}, "shares_at_the_fermi_level_percent": {"Sc 3d": 48, "Pd 4d": 15, "Y 4d": 9, "the rest": 28}, "states_at_the_fermi_level_per_eV_per_atom_of_its_element": {"Y 4d": 0.63, "Sc 3d": 0.7, "Pd 4d": 0.18}}, "structure": {"cell": {"a": 4.709, "b": 14.175, "c": 6.642}, "sites": [["Y", "2a", 0, 0, 0], ["Sc", "2d", 0, 0, 0.5], ["Sc", "4i", 0, 0.3308, 0], ["Sc", "4j", 0, 0.3338, 0.5], ["Pd", "4l", 0, 0.5, 0.2649], ["Pd", "8n", 0, 0.1721, 0.2554]], "relaxed_in": "r²SCAN", "starting_structure": "a calculated one from the Alexandria database"}, "ground_state": {"method": "r²SCAN", "program": "our DFT code", "energy_above_hull_meV_per_atom": 18, "magnetic_order": "none"}, "notes_on_the_results": {"notes": ["Within 1.5 eV of the Fermi level the density of states, per eV and atom and averaged over about 0.1 eV, is highest (1.83) at +1.10 eV. Within 1.5 eV of the Fermi level it is lowest (0.35) at the lower end of that range."]}, "run_times": {"this_property": ["Our DFT code, r²SCAN single point with density of states (12 atoms, 384 k-points, 2,250-point k-mesh for the density of states): 35 s on 16 vCPUs (AMD EPYC)."]}}